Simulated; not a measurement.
{"formula": "PtAu2Zn", "space_group": "P4/mmm", "property": "Mössbauer parameters", "of": {"nucleus": "197Au"}, "method": {"name": "r²SCAN", "program": "dft", "known_error": "Those of linear gold(I) were 11 to 38% too small, and those of square-planar gold(III) up to 1.9 mm/s off, most of all where the measured one is near zero."}, "notes": ["Spin–orbit coupling is left out, which can move the gradients at and beside Pt and Au. In our tests it moved some heavy elements' by next to nothing, and Bi's in Bi₂Se₃ by over half.", "Where the asymmetry is near 1, the signs and Vzz's axis say little."], "values": {"sites": {"Au": {"isomer_shift_mm_per_s": null, "quadrupole_splitting_mm_per_s": 1.7, "Vzz_1e21_V_per_m2": 14.1, "asymmetry": 0.95, "Vzz_axis": "at right angles to c"}}}, "structure": {"cell": {"a": 3.96, "c": 4.053}, "sites": [["Pt", "1a", 0, 0, 0], ["Au", "2e", 0, 0.5, 0.5], ["Zn", "1c", 0.5, 0.5, 0]], "relaxed_in": "r²SCAN", "starting_structure": "a calculated one from the Alexandria database"}, "ground_state": {"method": "r²SCAN", "program": "dft", "energy_above_hull_meV_per_atom": 60, "magnetic_order": "none"}, "notes_on_the_results": {"notes": ["The parameters are for atoms at rest. Velocities are for the γ ray of 77.3 keV. The splitting has the sign of eQVzz, for the ground level's tabulated quadrupole moment Q of +547 mb (Stone, IAEA, INDC(NDS)-0833, 2021).", "At Au the isomer shift comes out as +0.44 mm/s.", "By Löwdin's projections in the DFT code, Au's d orbitals hold 9.74 electrons, and dxy + dx²−y² − (dxz + dyz)/2 − dz² is −0.02, with z along the axis of Vzz. These counts move charge from anions to cations, so they compare only between sites with like neighbours, and to about 0.03 electron. A positive imbalance makes Vzz more positive, but uneven p orbitals, which aren't counted, often outweigh it.", "The isomer shift is against a source in Pt, from the density at the nucleus by a straight line that is fitted to the measured shifts of 12 sites. It misses those by nearly a fifth of their range, so the shift isn't given as a value."]}, "run_times": {"this_property": ["r²SCAN single point with electric field gradients (4 atoms, 15,200 k-points): 70 s on 4 vCPUs (Intel Xeon).", "r²SCAN single point with electric field gradients on a coarser k-mesh as a check (4 atoms, 6,300 k-points): 17 s on 4 vCPUs (Intel Xeon).", "r²SCAN single point (4 atoms, 3,168 k-points): 25 s on 4 vCPUs (AMD EPYC).", "Together these used 7.5 vCPU-minutes."]}}